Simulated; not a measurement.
{"formula": "CeNi2As2", "space_group": "P4/nmm", "property": "phonon-limited electrical resistivity", "method": {"name": "An attempt at harmonic phonons and their coupling to the electrons by linear response in r²SCAN, without spin–orbit coupling", "program": "dft", "known_error": "In our tests, several metals that have been made had an imaginary phonon in PBEsol, and of the 48 that didn't, three had one in r²SCAN."}, "notes": ["The run wasn't on the structure given, but on the one to which it relaxes again in r²SCAN without moments.", "The remaining notes are on the crystal's structure and ground state.", "r²SCAN leaves the 4f electron of trivalent Ce at the Fermi level, which can make an insulator a metal. A partly filled 4f shell has several states in r²SCAN, and a calculation can end in one that is up to 0.1 eV per atom above the lowest.", "r²SCAN can give a metal moments that are too large, or that the real one lacks, and can choose the wrong order."], "caution": "The crystal's structure or ground state is in some doubt; see the notes after the results.", "values": {"resistivity_300K_microohm_cm": null}, "structure": {"origin_choice": 2, "cell": {"a": 4.221, "c": 9.289}, "sites": [["Ce", "2c", 0.25, 0.25, 0.2459], ["Ni", "2a", 0.75, 0.25, 0], ["Ni", "2c", 0.25, 0.25, 0.6151], ["As", "2b", 0.75, 0.25, 0.5], ["As", "2c", 0.25, 0.25, 0.8709]], "relaxed_in": "r²SCAN", "starting_structure": "a calculated one from the Materials Project"}, "ground_state": {"method": "r²SCAN", "program": "dft", "energy_above_hull_meV_per_atom": 0, "magnetic_order": "antiferromagnetic"}, "notes_on_the_results": {"notes": ["No value is given. The ground state has moments, which a run in PBEsol didn't keep, and this calculation is of the crystal without them. r²SCAN treats the f electrons of Ce as ordinary band electrons, which is wrong where they are nearly localised.", "In r²SCAN it has an imaginary harmonic phonon, of 4.4i meV at Γ. The crystal may distort, or be held by its atoms' own motion, or the functional may be wrong. A mode this small can also come from too few k-points. Over the two modes of that frequency, Ni has 70% of the atoms' mean square displacement and As 29%. That displacement is 100% in the plane of a and b. Of the mean square motion between Ni and its nearest neighbours (As), 3% is along the bonds and the rest across them.", "The remaining notes are on the crystal's structure and ground state.", "Learned potentials relaxed some other structures of this formula and put them higher, and DFT didn't calculate them, so one may still be lower.", "In its magnetic order, a distortion strains the crystal by up to 0.6% and shifts atoms by up to 0.03 Å, which is averaged out in the structure that is given."]}, "run_times": {"this_property": ["r²SCAN single point, 2 runs (10 atoms): 8 s (64 k-points) and 15 s (576 k-points) on 4 vCPUs (Intel Xeon).", "r²SCAN relaxation (10 atoms, 256 k-points, 5 steps): 12 s on 16 vCPUs (Intel Xeon).", "r²SCAN DFPT electron–phonon coupling with its ground state, Boltzmann resistivity and Eliashberg equations, stopped early after an imaginary phonon (10 atoms, 216 k-points, 8-point q-mesh): 4.0 min on 60 vCPUs (Intel Xeon).", "Together these used 4.1 vCPU-hours."]}}